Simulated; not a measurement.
{"formula": "La3Ni2Rh7", "space_group": "R-3m", "property": "magnetic ground state among collinear orders", "method": {"name": "r²SCAN", "program": "dft", "known_error": "On metals of V to Ni other than oxides and halides in our tests, it told rightly whether a magnet has a net moment or is an antiferromagnet in 82 of 96, made strong magnets' net moments 14% too large on average, and gave moments to 13 of 22 that have no magnetic order. Its competing phases and elements may have used any of our builds. Put on one zero, their energies agreed within 0.13 meV per atom in nine of ten, but about one magnetic run in fifty ended in another state."}, "structure": {"cell": {"a": 5.313, "c": 25.635}, "sites": [["La", "3a", 0, 0, 0], ["La", "6c", 0, 0, 0.1387], ["Ni", "6c", 0, 0, 0.3331], ["Rh", "3b", 0, 0, 0.5], ["Rh", "18h", 0.1663, 0.8337, 0.2553]], "relaxed_in": "r²SCAN", "starting_structure": "a calculated one from the Open Quantum Materials Database"}, "values": {"magnetic_order": "none", "kind_of_order_is_decided_in_this_method": true, "net_moment_μB_per_formula_unit": 0.0}, "ground_state": {"method": "r²SCAN", "program": "dft", "energy_above_hull_meV_per_atom": 5}, "notes_on_the_results": {"notes": ["No lower state came from starting with parallel or opposed spins."]}}